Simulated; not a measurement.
{"formula": "FePd3Al4", "space_group": "P4/mmm", "property": "magnetic ordering temperature, exchange couplings and magnons", "method": {"name": "r²SCAN linear response, with a classical Monte Carlo", "program": "The DFT code and UppASD 6.0.2"}, "notes": ["The spins are turned slightly, with all the electrons free to relax, and the energy is mapped on E = −Σ J e·e over pairs of unit vectors, so a positive J favours parallel spins.", "The Curie–Weiss temperature is much rougher than an ordering temperature, and can have the wrong sign where couplings compete.", "A coupling's neighbours are the number of such pairs that an atom of its first site has, on average.", "The remaining notes are on the crystal's structure and ground state.", "r²SCAN puts the magnetic metals Cr, Fe and Co too low in energy beside many of their compounds, so one that has been made can seem unstable, most of all where that element is among its competing phases.", "r²SCAN can give a metal moments that are too large, or that the real one lacks, and can choose the wrong order."], "caution": "Some of these results are doubtful; see the notes after them.", "structure": {"cell": {"a": 2.983, "c": 12.272}, "sites": [["Fe", "1a", 0, 0, 0], ["Pd", "1b", 0, 0, 0.5], ["Pd", "2g", 0, 0, 0.2434], ["Al", "2h", 0.5, 0.5, 0.1102], ["Al", "2h", 0.5, 0.5, 0.3716]], "relaxed_in": "r²SCAN", "starting_structure": "a calculated one from the Alexandria database"}, "values": {"neel_temperature_K": 439, "mean_field_temperature_K": 787, "curie_weiss_temperature_K": -1130, "model_keeps_the_order": true, "magnon_bandwidth_meV": 331, "mean_spins_with_what_they_induce_μB": {"Fe": 1.2}, "chief_couplings": [{"pair": "Fe–Fe", "distance_Å": 2.98, "neighbours": 4, "spins": "opposed", "J_meV": -57.6}, {"pair": "Fe–Fe", "distance_Å": 4.22, "neighbours": 4, "spins": "parallel", "J_meV": -8.5}, {"pair": "Fe–Fe", "distance_Å": 5.97, "neighbours": 4, "spins": "parallel", "J_meV": -2.9}, {"pair": "Fe–Fe", "distance_Å": 6.67, "neighbours": 8, "spins": "opposed", "J_meV": -1.0}, {"pair": "Fe–Fe", "distance_Å": 13.65, "neighbours": 8, "spins": "parallel", "J_meV": 1.1}]}, "ground_state": {"method": "r²SCAN", "program": "dft", "energy_above_hull_meV_per_atom": 36, "magnetic_order": "antiferromagnetic"}, "notes_on_the_results": {"notes": ["The state that began with all its spins parallel has lost its moments, and lies 100 meV per spin above this order in r²SCAN, which is far less than parallel spins do in the model. So its spins don't follow the model, and none of these values can be relied on.", "In this calculation it is a metal.", "All of one atom's couplings add up to: Fe +203 meV. In such a sum each counts as positive where it favours this order. The model fades them out between 12 and 24 Å, and each sum is of the faded ones, though the chief couplings are given whole. In the model, parallel spins lie 247 meV per spin above this order, with the structure held.", "In the model this order is stable against every small turn, so no spiral, canting or other order lies lower.", "The magnons are from linear spin-wave theory without anisotropy, and long waves travel at 140 km/s in the fastest direction and 110 in the slowest. But the long waves depend too much on distant couplings for that to be given as a value. The higher magnons would be broadened by the electrons' spin flips.", "The response is on a k-mesh of 432 points, with a smearing of 0.1 eV.", "A metal's distant couplings converge slowly. In our test on 142 metals of up to 16 atoms, by the force theorem, a k-mesh 1.5 times as fine, with the couplings faded out by 36 Å, changed the mean-field temperature by a median 1%. It changed those stiffnesses and magnon speeds that we would give as values by a median 3%, and one in ten by over 14%, and it reversed the order's stability against small turns in 9 of the metals."]}, "run_times": {"this_property": ["r²SCAN single point (16 atoms, 100 k-points, spin-polarised, light settings): 11 s on 4 vCPUs (Intel Xeon).", "r²SCAN single point with exchange couplings (16 atoms, 432 k-points, spin-polarised): 8.4 min on 8 vCPUs (Intel Xeon).", "UppASD, classical Heisenberg Monte Carlo temperature scan with the model's ground state and spin waves (2 spins and 486 couplings per cell, supercells of some thousands of spins): 4.2 min on 2 vCPUs (Intel Xeon).", "Together these used 76 vCPU-minutes."]}}